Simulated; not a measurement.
{"formula": "NbNi2B2", "space_group": "I4/mmm", "property": "Bader charges", "method": {"name": "r²SCAN, with Bader's analysis of the density", "program": "our DFT code", "known_error": "In our tests on over 100 crystals, our DFT code's and VASP's mean charges of an element differed by 0.01 e in the median, and by about 0.3 e at most, in perchlorates, where our DFT code's match a calculation with all the electrons."}, "notes": ["A Bader charge is not an oxidation state: in a salt it's usually smaller, and in an alloy it also counts how the atoms share the space.", "Our own script averages the atoms' charges, and gives any maximum of the density on a bond between two like atoms of a non-metal or metalloid to those atoms.", "Electrons between the atoms, as in an electride, count as an atom's unless the density has a maximum there."], "caution": "The crystal's structure or ground state is in some doubt; see the notes after the results.", "values": {"mean_charges_e": {"Nb": 1.58, "Ni": -0.15, "B": -0.63}, "mean_basin_volumes_Å3": {"Nb": 11.7, "Ni": 9.9, "B": 8.4}}, "structure": {"cell": {"a": 3.326, "c": 8.725}, "sites": [["Nb", "2a", 0, 0, 0], ["Ni", "4d", 0, 0.5, 0.25], ["B", "4e", 0, 0, 0.3983]], "relaxed_in": "r²SCAN", "starting_structure": "a calculated one from the Alexandria database"}, "ground_state": {"method": "r²SCAN", "program": "our DFT code", "energy_above_hull_meV_per_atom": 13, "magnetic_order": "antiferromagnetic", "kind_of_order_is_decided_in_this_method": false}, "notes_on_the_results": {"notes": ["The remaining notes are on the crystal's structure and ground state.", "The magnetic order is undecided, since the lowest states are too close to rank with confidence. DFT often gives a metal weak moments that the real one lacks, so this one's may not be real."]}, "run_times": {"this_property": ["Our DFT code, r²SCAN single point with Bader charges (10 atoms, 972 k-points, spin-polarised): 25 s on 16 vCPUs (AMD EPYC)."]}}